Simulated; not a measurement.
{"formula": "RbTlMnSe2", "space_group": "C2/m", "property": "relaxed structure and formation energy", "method": {"name": "r²SCAN+rVV10", "program": "our DFT code"}, "notes": ["The values with spin–orbit coupling rest on a further run, with no atom moved and the spins started along c. All the others leave it out. In our tests on six compounds, our DFT code and VASP differed by 0.01 eV per atom on average in the coupling's effect on the formation energy.", "The hull is built from a list of measured and predicted phases of these elements, in the same method. Most of those were relaxed by a learned potential and then loosely by DFT, which in a few left the potential's cell as it was.", "In our tests the cohesive energies of 22 transition metals missed by 0.4 eV per atom on average, and a compound carries its elements' errors in proportion.", "Without spin–orbit coupling, which lowers free atoms of Tl, Pb, Bi and Po, the cohesive energy is too high.", "A label such as Se1 counts that element's sites, in the structure's order.", "Our list of phases has no other structure of this formula, so none was compared.", "Its gap is called direct or indirect in the zone of the magnetic cell, which is twice as large as the crystal's primitive cell and folds its bands.", "Without a U, the gap in r²SCAN+rVV10 of a compound with moments on an open d shell can be several times too narrow.", "r²SCAN+rVV10 can choose the wrong magnetic order, or give one to a crystal that really has none."], "values": {"formation_energy_eV_per_atom": -0.948, "energy_above_hull_meV_per_atom": 40, "cohesive_energy_eV_per_atom": 3.36, "band_gap_eV": 1.7, "gap_is_direct": false, "least_direct_gap_eV": 1.82, "density_g_per_cm3": 5.34, "volume_Å3_per_atom": 31.24, "magnetic_order": "antiferromagnetic", "kind_of_order_is_decided_in_this_method": true, "net_moment_μB_per_formula_unit": 0.0, "formation_energy_with_spin_orbit_eV_per_atom": -0.931, "band_gap_with_spin_orbit_eV": 1.64, "dimensions_of_bonding": 3, "is_polar": false, "nearest_neighbours_Å": {"Mn–Se": 2.53, "Tl–Se": 2.91, "Rb–Se": 3.42}, "neighbours": {"Rb": "5 Se (1 at 3.42, 2 at 3.43 and 2 at 3.44 Å)", "Tl": "3 Se (1 at 2.91 and 2 at 2.99 Å) [TlSe₃ trigonal pyramid]", "Mn": "4 Se (1 at 2.53, 2 at 2.54 and 1 at 2.55 Å) and 1 Mn at 3.01 Å [MnSe₄ tetrahedron]", "Se1": "2 Mn at 2.53 and 2.55 Å (73° apart), 2 Tl at 2.99 Å and 2 Rb at 3.44 Å", "Se2": "2 Mn at 2.54 Å (113° apart), 1 Tl at 2.91 Å and 3 Rb (1 at 3.42 and 2 at 3.43 Å)"}, "shortest_distances_of_other_pairs_Å": {"Tl–Mn": 3.56, "Rb–Tl": 3.83, "Tl–Tl": 3.84}, "lowest_mixture_of_other_formulas": [{"formula": "Rb2Mn3Se4", "space_group": "Ibam", "share_of_atoms": 0.45, "formation_energy_eV_per_atom": -1.199, "structure_is_from": "the Materials Project"}, {"formula": "Tl2Se", "space_group": "P3", "share_of_atoms": 0.3, "formation_energy_eV_per_atom": -0.424, "structure_is_by_analogy": true}, {"formula": "Rb2MnSe2", "space_group": "Ibam", "share_of_atoms": 0.25, "formation_energy_eV_per_atom": -1.282, "structure_is_from": "the Materials Project"}], "energy_above_that_mixture_meV_per_atom": 40}, "structure": {"cell": {"a": 17.294, "b": 4.238, "c": 9.811, "beta": 119.67}, "sites": [["Rb", "4i", 0.2277, 0, 0.2468], ["Tl", "4i", 0.4323, 0, 0.1069], ["Mn", "4i", 0.0621, 0, 0.4339], ["Se", "4i", 0.1076, 0, 0.7214], ["Se", "4i", 0.3845, 0, 0.6363]], "relaxed_in": "r²SCAN+rVV10", "before_relaxation": {"source": "a calculated one from the Alexandria database", "space_group": "C2/m", "cell": {"a": 17.792, "b": 4.328, "c": 10.484, "beta": 121.1}, "sites": [["Rb", "4i", 0.2281, 0, 0.2727], ["Tl", "4i", 0.4136, 0, 0.1168], ["Mn", "4i", 0.0576, 0, 0.4268], ["Se", "4i", 0.1121, 0, 0.7077], ["Se", "4i", 0.3955, 0, 0.6467]]}}, "notes_on_the_results": {"notes": ["DFT reaches this structure both by itself and after a learned potential has taken the relaxation's first steps. No distortion of lower symmetry was looked for, except any that an order of spins or orbitals brings, so the crystal may be unstable against one.", "Through its 3 Se, Tl shares edges with 2 Mn, and corners with 2 Tl (Tl–Se–Tl 90°) and 2 Mn. Through its 4 Se, Mn shares edges with 2 Tl and 1 Mn, and corners with 2 Tl and 2 Mn (Mn–Se–Mn 113°). That count leaves out Rb.", "The strongest bonds, judged by their lengths, form a three-dimensional network only if contacts that aren't among the listed neighbours are counted too, of which the shortest is Rb–Tl at 3.83 Å.", "The formation energy is relative to bcc Rb, hcp Tl, antiferromagnetic δ-Mn (lower in r²SCAN+rVV10 than its usual form) and trigonal Se."], "on_the_method": {"known_error": "On compounds with a large volume per atom in our tests, it missed measured formation enthalpies by 0.06 eV per atom and volumes by 1.7% on average. Its competing phases and elements may have used any of our builds. Put on one zero, their energies agreed within 0.13 meV per atom in nine of ten, but about one magnetic run in fifty ended in another state."}}, "run_times": {"relaxation_and_ground_state": ["The learned potential PET-OMat, first guess at the structure, which DFT may not use (10 atoms): 8 s on 4 vCPUs (Intel Xeon).", "Our DFT code, r²SCAN+rVV10 single point, 12 runs (spin-polarised): from 15 s (10 atoms, 24 k-points, light settings) to 35 s (20 atoms, 12 k-points, light settings) on 4 vCPUs (Intel Xeon), summing to 5.1 min.", "Our DFT code, r²SCAN+rVV10 single point, 7 runs (spin-polarised): from 10 s (20 atoms, 12 k-points, light settings) to 43 s (20 atoms, 80 k-points) on 16 vCPUs (Intel Xeon), summing to 2.1 min.", "Our DFT code, r²SCAN+rVV10 relaxation, 3 runs (spin-polarised): from 13 s (10 atoms, 24 k-points, 6 steps) to 31 s (20 atoms, 18 k-points, 6 steps) on 16 vCPUs (Intel Xeon), summing to 67 s.", "Our DFT code, r²SCAN+rVV10 single point with band energies, 3 runs (20 atoms, spin-polarised): from 20 s (12 k-points, bands at 14 k-points) to 91 s (80 k-points, bands at 14 k-points) on 16 vCPUs, summing to 2.6 min.", "Our DFT code, r²SCAN+rVV10+SOC single point with band energies (20 atoms, 12 k-points, bands at 14 k-points): 74 s on 16 vCPUs (Intel Xeon).", "Together these used 2.2 vCPU-hours."]}}